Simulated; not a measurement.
{"formula": "CeAuCd", "space_group": "P-62m", "property": "electric field gradients and quadrupole couplings", "method": {"name": "r²SCAN", "program": "dft", "known_error": "These runs use the DFT code's usual PAW data, as the ground state did."}, "notes": ["The gradients are for atoms at rest. Vzz is the tensor's principal value of largest size. A coupling is the size of eQVzz/h, for the isotope's tabulated quadrupole moment Q (Stone, IAEA, INDC(NDS)-0833, 2021). A site's number counts its element's sites in the structure's order.", "Spin–orbit coupling is left out, which can move the gradients at and beside Ce and Au. In our tests it moved some heavy elements' by next to nothing, and Bi's in Bi₂Se₃ by over half.", "The gradients are those of the magnetic state, whose order, uneven filling of the orbitals or slight distortion can give a site a gradient or an asymmetry that the structure's symmetry forbids. Where it makes a site's atoms differ, the largest is given. An NQR line leaves out the hyperfine field of that order, which would split it.", "The remaining notes are on the crystal's structure and ground state.", "r²SCAN leaves the 4f electron of trivalent Ce at the Fermi level, which can make an insulator a metal. A partly filled 4f shell has several states in r²SCAN, and a calculation can end in one that is up to 0.1 eV per atom above the lowest.", "r²SCAN can give a metal moments that are too large, or that the real one lacks, and can choose the wrong order."], "caution": "Some of these results are doubtful; see the notes after them.", "structure": {"cell": {"a": 7.917, "c": 4.074}, "sites": [["Ce", "3f", 0.4085, 0, 0], ["Au", "1a", 0, 0, 0], ["Au", "2d", "1/3", "2/3", 0.5], ["Cd", "3g", 0.7467, 0, 0.5]], "relaxed_in": "r²SCAN", "starting_structure": "a measured one from the Crystallography Open Database"}, "values": {"sites": {"Ce": {"Vzz_1e21_V_per_m2": null}, "Au1": {"Vzz_1e21_V_per_m2": 4.12, "asymmetry": 0.0, "Vzz_axis": "along c", "isotope": "197Au", "quadrupole_coupling_size_MHz": 54.5, "highest_NQR_line_MHz": 27.3}, "Au2": {"Vzz_1e21_V_per_m2": 31.6, "asymmetry": 0.0, "Vzz_axis": "along c", "isotope": "197Au", "quadrupole_coupling_size_MHz": 418, "highest_NQR_line_MHz": 209}, "Cd": {"Vzz_1e21_V_per_m2": -0.82, "asymmetry": 0.49}}}, "ground_state": {"method": "r²SCAN", "program": "dft", "energy_above_hull_meV_per_atom": 0, "magnetic_order": "ferromagnetic", "kind_of_order_is_decided_in_this_method": false}, "notes_on_the_results": {"notes": ["In 10²¹ V/m², Vzz comes out as +0.06 (asymmetry 0.23) at Ce. That isn't given as a value, since the f shell may be partly filled, and this calculation can't be relied on for which of its orbitals are filled.", "At Au1, a coarser mesh of k-points changes the gradient by 9%.", "By Löwdin's projections in the DFT code, Au1's d orbitals hold 9.71 electrons, and dxy + dx²−y² − (dxz + dyz)/2 − dz² is −0.03, with z along the axis of Vzz; Au2's d orbitals hold 9.59 electrons, and dxy + dx²−y² − (dxz + dyz)/2 − dz² is +0.02, with z along the axis of Vzz. These counts move charge from anions to cations, so they compare only between sites with like neighbours, and to about 0.03 electron. A positive imbalance makes Vzz more positive, but uneven p orbitals, which aren't counted, often outweigh it.", "The gradient at Au1 and Au2 is less sure than the known error says. Those of linear gold(I) were 11 to 38% too small, and those of square-planar gold(III) up to 1.9 mm/s off, most of all where the measured one is near zero.", "At Cd, a coarser mesh of k-points may change the gradient by up to a quarter, or by 0.04 × 10²¹ V/m² where it is small.", "The remaining notes are on the crystal's structure and ground state.", "One compound that might be among its lowest competing phases, Ce₆Au₁₁Cd₇ (from our own calculations, space group Cm, with 24 atoms in its primitive cell), went uncalculated, so the energy above the hull may be too low.", "Learned potentials relaxed some other structures of this formula and put them higher, and DFT didn't calculate them, so one may still be lower.", "The magnetic order is undecided, since the lowest states are too close to rank with confidence."]}, "run_times": {"this_property": ["r²SCAN single point with electric field gradients, 2 runs (9 atoms, 2,420 k-points, spin-polarised): 2.7 to 14 min each on 16 vCPUs (Intel Xeon).", "r²SCAN single point with electric field gradients, with its SCF unconverged (9 atoms, 2,420 k-points, spin-polarised): 14 min on 16 vCPUs (Intel Xeon).", "r²SCAN single point with electric field gradients on a coarser k-mesh as a check, 2 runs (9 atoms, 1,024 k-points, spin-polarised): 7.9 to 16 min each on 4 vCPUs (Intel Xeon).", "r²SCAN single point with electric field gradients on a coarser k-mesh as a check, with its SCF unconverged (9 atoms, 1,024 k-points, spin-polarised): 15 min on 4 vCPUs (Intel Xeon).", "r²SCAN single point (9 atoms, 576 k-points, spin-polarised): 2.2 min on 16 vCPUs (AMD EPYC).", "Together these used 11 vCPU-hours."]}}